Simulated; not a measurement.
{"formula": "Sc2Zr2Ag", "space_group": "I4/mmm", "property": "relaxed structure and formation energy", "method": {"name": "r²SCAN", "program": "dft", "known_error": "On alloys and other crystals with few anions or none in our tests, it missed measured formation enthalpies by 0.05 eV per atom and volumes by 1.5% on average. Its competing phases and elements may have used any of our builds. Put on one zero, their energies agreed within 0.13 meV per atom in nine of ten, but about one magnetic run in fifty ended in another state."}, "notes": ["A learned potential took the relaxation's first steps, and DFT finished it. No distortion of lower symmetry was looked for, except any that an order of spins or orbitals brings, so the crystal may be unstable against one.", "The hull is built from a list of measured and predicted phases of these elements, in the same method. Most of those were relaxed by a learned potential and then loosely by DFT, which in a few left the potential's cell as it was.", "In our tests the cohesive energies of 22 transition metals missed by 0.4 eV per atom on average, and a compound carries its elements' errors in proportion.", "The states at the Fermi level are averaged over about 0.1 eV.", "The formation energy is relative to hcp Sc (ferromagnetic in r²SCAN, unlike the real metal; the moments lower that metal by about 40 meV per Sc atom), ω-Zr (lower in r²SCAN than its usual form) and fcc Ag.", "Our list of phases has no other structure of this formula, so none was compared."], "caution": "Some of these results are doubtful; see the notes after them.", "values": {"formation_energy_eV_per_atom": -0.076, "energy_above_hull_meV_per_atom": 48, "cohesive_energy_eV_per_atom": 4.54, "band_gap_eV": 0.0, "states_at_fermi_level_per_eV_per_atom": 1.36, "unenhanced_sommerfeld_coefficient_mJ_per_K2_per_mol_of_atoms": 3.2, "density_g_per_cm3": 5.71, "volume_Å3_per_atom": 22.12, "magnetic_order": "none", "kind_of_order_is_decided_in_this_method": false, "list_of_orders": [{"order": "parallel spins", "energy_meV_per_magnetic_atom": -0.7}, {"order": "no moments", "energy_meV_per_magnetic_atom": 0}], "dimensions_of_bonding": 3, "is_polar": false, "nearest_neighbours_Å": {"Sc–Ag": 2.99, "Sc–Zr": 3.21}, "neighbours": {"Sc": "4 Ag at 2.99 Å, 4 Zr at 3.21 Å and 4 Sc at 3.22 Å [cuboctahedron]", "Zr": "4 Sc at 3.21 Å and 8 Zr at 3.22 Å [cuboctahedron]", "Ag": "8 Sc at 2.99 Å and 4 Ag at 3.22 Å [cuboctahedron]"}, "lowest_mixture_of_other_formulas": [{"formula": "Sc2Ag", "space_group": "Fd-3m", "share_of_atoms": 0.45, "formation_energy_eV_per_atom": -0.195, "structure_is_from": "Alexandria"}, {"formula": "ScZr8", "space_group": "P6/mmm", "share_of_atoms": 0.45, "formation_energy_eV_per_atom": -0.02, "structure_is_by_analogy": true}, {"formula": "ScAg", "space_group": "Pm-3m", "share_of_atoms": 0.1, "formation_energy_eV_per_atom": -0.266, "structure_is_from": "the Materials Project"}], "energy_above_that_mixture_meV_per_atom": 48}, "structure": {"cell": {"a": 3.216, "c": 21.378}, "sites": [["Sc", "4e", 0, 0, 0.4094], ["Zr", "4e", 0, 0, 0.1968], ["Ag", "2a", 0, 0, 0]], "relaxed_in": "r²SCAN", "before_relaxation": {"source": "a calculated one from the Alexandria database", "space_group": "I4/mmm", "cell": {"a": 3.229, "c": 21.227}, "sites": [["Sc", "4e", 0, 0, 0.4086], ["Zr", "4e", 0, 0, 0.1969], ["Ag", "2a", 0, 0, 0]]}}, "notes_on_the_results": {"notes": ["The magnetic order is undecided, since the lowest states are too close to rank with confidence. One of them has a net moment of 0.5 μB per formula unit, and the values are for another.", "This is the lowest state found from seven collinear starts. The list's distances and energies, per Sc or Zr atom, are from rougher runs with fewer k-points, on the structure relaxed from parallel spins. With the full k-points, and relaxed only where that promised a gain, this state lies within 0.1 meV per Sc or Zr atom of parallel spins."]}, "run_times": {"relaxation_and_ground_state": ["The learned potential PET-MAD, first guess at the structure, which DFT may not use (5 atoms): 12 s on 4 vCPUs (AMD EPYC).", "r²SCAN single point, 20 runs: from 7 s (5 atoms, 288 k-points, light settings) to 52 s (10 atoms, 144 k-points, spin-polarised, light settings) on 4 vCPUs (AMD EPYC), summing to 7.0 min.", "r²SCAN single point (10 atoms, 196 k-points, spin-polarised, light settings): 17 s on 16 vCPUs (AMD EPYC).", "r²SCAN relaxation (5 atoms, 324 k-points, 5 steps): 14 s on 4 vCPUs (AMD EPYC).", "r²SCAN single point with band energies (5 atoms, 400 k-points, bands at 198 k-points): 15 s on 4 vCPUs (AMD EPYC).", "Together these used 35 vCPU-minutes."]}}